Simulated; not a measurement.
{"formula": "SrAu4Ge3", "space_group": "P4/mmm", "property": "plasma frequency and Fermi velocity", "method": {"name": "r²SCAN", "program": "The DFT code and BoltzTraP2 26.3.1", "known_error": "In our tests on 28 metals, its plasma frequencies missed the measured ones by 13% in the median and were mostly too high, most of all in the magnets Fe and FeSn, at 1.7 and 2.6 times the measured."}, "notes": ["BoltzTraP2 interpolated the bands from 292 irreducible k-points. The sums over the Fermi surface are at 300 K, without spin–orbit coupling. The plasma frequency is Drude's, unscreened. All electrons are taken to have one mean free path λ, which isn't calculated. Correlations that make electrons heavier are left out."], "values": {"plasma_frequency_eV": 5.29, "rms_fermi_velocity_1e5_m_per_s": 8.15, "resistivity_times_mean_free_path_1e-16_ohm_m2": 14.8, "lowest_plasma_frequency_eV": 4.25, "highest_plasma_frequency_eV": 5.74, "resistivity_times_mean_free_path_along_best_axis_1e-16_ohm_m2": 12.6, "resistivity_times_mean_free_path_along_worst_axis_1e-16_ohm_m2": 22.8}, "structure": {"cell": {"a": 4.573, "c": 7.94}, "sites": [["Sr", "1a", 0, 0, 0], ["Au", "4i", 0, 0.5, 0.3131], ["Ge", "1b", 0, 0, 0.5], ["Ge", "2h", 0.5, 0.5, 0.1595]], "relaxed_in": "r²SCAN", "starting_structure": "a calculated one from the Alexandria database"}, "ground_state": {"method": "r²SCAN", "program": "dft", "energy_above_hull_meV_per_atom": 64, "magnetic_order": "none"}, "notes_on_the_results": {"notes": ["The plasma frequency is 5.74 eV in the ab plane and 4.25 along c, with a root mean square of 5.29. On their own k-mesh, these sums have 0.33 states per eV and atom at the Fermi level.", "The resistivity times λ is 12.6 × 10⁻¹⁶ Ω m² in the ab plane and 22.8 along c, with a harmonic mean of 14.8."]}, "run_times": {"this_property": ["r²SCAN single point with band energies, 2 runs (8 atoms, 294 k-points): 16 s (bands at 126 k-points) and 18 s (bands at 50 k-points) on 4 vCPUs (AMD EPYC).", "r²SCAN single point with band energies, 3 runs (8 atoms, 294 k-points): from 11 s (bands at 320 k-points) to 12 s (bands at 292 k-points) on 16 vCPUs (AMD EPYC), summing to 34 s.", "BoltzTraP2, band interpolation and Boltzmann transport, 3 runs (8 atoms, 5 bands): from 7 s (50 irreducible k-points) to 10 s (292 irreducible k-points) on 4 vCPUs (AMD EPYC), summing to 25 s.", "Together these used 13 vCPU-minutes."]}}